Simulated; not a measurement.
{"formula": "ZnSiN2", "space_group": "I-42d", "property": "surface energy and band edges", "of": {"face": "(1 0 1)", "terminations": ["half a plane of Zn, with N at 0.49 Å beneath it as cut", "half a plane of Zn, with N at 0.71 Å beneath it as cut"]}, "method": {"name": "r²SCAN on a slab", "program": "dft"}, "notes": ["The cut leaves half of one plane on each side, and a face that ends in a whole plane can have very different values.", "The cut breaks 14.4 Zn–N (2.04 Å) and 4.8 Si–N (1.75 Å) bonds per nm², for the two new faces together.", "The slab's two sides differ, so its energy and stress are their means, and any pair of numbers is in the order of the terminations.", "The slab is bare and stoichiometric. A learned potential (PET-OMat) chose its cut.", "The remaining notes are on the crystal's structure and ground state.", "The gap in r²SCAN is typically 20 to 30% too narrow, by our tests."], "caution": "Some of these results are doubtful; see the notes after them.", "structure": {"cell": {"a": 4.441, "c": 8.299}, "sites": [["Zn", "4a", 0, 0, 0], ["Si", "4b", 0, 0, 0.5], ["N", "8d", 0.3062, 0.25, 0.125]], "relaxed_in": "r²SCAN", "starting_structure": "a calculated one from the Alexandria database", "slab": {"atoms": 80, "thickness_A": 19.6, "surface_cell": {"a": 4.44, "b": 9.41, "gamma": 90.0}}}, "values": {"mean_surface_energy_J_per_m2": null, "ionisation_energy_eV": null, "electron_affinity_eV": null}, "ground_state": {"method": "r²SCAN", "program": "dft", "energy_above_hull_meV_per_atom": 7, "magnetic_order": "none"}, "notes_on_the_results": {"notes": ["As cut, the slab has an electric field inside, from a polar cut or from charge that passes between its sides, and it wasn't relaxed. Another termination of this face needn't have one. Such a field tilts a slab's levels, and makes its energy depend on its thickness. So its figures are unreliable, and none is given as a value.", "The remaining notes are on the crystal's structure and ground state.", "The crystal lies 7 meV per atom above another structure of this formula, one from the Materials Project in space group Pna2_1."], "on_the_method": {"known_error": "None applies, since it gives no value."}}, "run_times": {"this_property": ["The learned potential PET-OMat, first guess at the structure, which DFT may not use (8 atoms): 9 s on 4 vCPUs (Intel Xeon).", "The learned potential PET-OMat, screening and relaxations of candidate slabs, 3 runs (at most 128 atoms): from 53 s (1 face) to 8.3 min (13 faces) on 16 vCPUs, summing to 12 min.", "r²SCAN relaxation in a fixed cell, 6 runs (cell with vacuum): from 16 s (32 atoms, 16 k-points, 5 steps) to 47 s (48 atoms, 8 k-points, 18 steps) on 16 vCPUs (AMD EPYC), summing to 3.0 min.", "r²SCAN single point, 9 runs: from 5 s (8 atoms, 128 k-points) to 71 s (8 atoms, 2,431 k-points) on 4 vCPUs (AMD EPYC), summing to 3.1 min.", "r²SCAN single point, 10 runs: from 15 s (40 atoms, 20 k-points, cell with vacuum) to 4.5 min (80 atoms, 78 k-points, cell with vacuum) on 16 vCPUs (AMD EPYC), summing to 9.5 min.", "r²SCAN single point with band energies, 3 runs (cell with vacuum): from 37 s (48 atoms, 16 k-points, bands at 38 k-points) to 79 s (88 atoms, 10 k-points, bands at 21 k-points) on 16 vCPUs (AMD EPYC), summing to 3.0 min.", "r²SCAN single point with band energies (8 atoms, 75 k-points, bands at 1 k-point): 4 s on 4 vCPUs (AMD EPYC).", "HSE06 single point with band energies (8 atoms, 75 k-points, bands at 2 k-points): 10 s on 16 vCPUs (AMD EPYC).", "HSE06 single point, 3 runs (cell with vacuum): from 27 s (32 atoms, 9 k-points) to 47 s (48 atoms, 6 k-points) on 16 vCPUs (AMD EPYC), summing to 1.9 min.", "Together these used 8.2 vCPU-hours.", "These runs were for 5 cuts of its faces together."]}}